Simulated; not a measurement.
{"formula": "CrAlSi", "space_group": "Fdd2", "property": "Bader charges", "method": {"name": "r²SCAN, with Bader's analysis of the density", "program": "our DFT code", "known_error": "In our tests on over 100 crystals, our DFT code's and VASP's mean charges of an element differed by 0.01 e in the median, and by about 0.3 e at most, in perchlorates, where our DFT code's match a calculation with all the electrons."}, "notes": ["A Bader charge is not an oxidation state: in a salt it's usually smaller, and in an alloy it also counts how the atoms share the space.", "Our own script averages the atoms' charges, and gives any maximum of the density on a bond between two like atoms of a non-metal or metalloid to those atoms.", "Electrons between the atoms, as in an electride, count as an atom's unless the density has a maximum there.", "The remaining notes are on the crystal's structure and ground state.", "r²SCAN puts the magnetic metals Cr, Fe and Co too low in energy beside many of their compounds, so one that has been made can seem unstable, most of all where that element is among its competing phases.", "r²SCAN can give a metal moments that are too large, or that the real one lacks, and can choose the wrong order."], "values": {"mean_charges_e": {"Cr": -0.24, "Al": 1.69, "Si": -1.46}, "mean_basin_volumes_Å3": {"Cr": 13.5, "Al": 6.3, "Si": 18.3}}, "structure": {"cell": {"a": 4.58, "b": 8.453, "c": 7.88}, "sites": [["Cr", "8a", 0, 0, 0], ["Al", "8a", 0, 0, 0.3338], ["Si", "8a", 0, 0, 0.6722]], "relaxed_in": "r²SCAN", "starting_structure": "a calculated one from the Alexandria database"}, "ground_state": {"method": "r²SCAN", "program": "our DFT code", "energy_above_hull_meV_per_atom": 63, "magnetic_order": "ferromagnetic"}, "run_times": {"this_property": ["Our DFT code, r²SCAN single point with Bader charges (6 atoms, 1,215 k-points, spin-polarised): 76 s on 4 vCPUs (AMD EPYC)."]}}